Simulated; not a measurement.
{"formula": "As4S3", "space_group": "Pnma", "property": "the elastic constants, and the bulk, shear and Young's moduli, in a hybrid", "method": {"name": "small strains in a hybrid, starting from the crystal as relaxed in B3LYP", "program": "dft", "run_in": "B3LYP", "in_general": "The crystal is strained slightly along each independent direction, in the hybrid that relaxed it and its own magnetic order. Each cell's atoms are relaxed on a coarse k-mesh, and r²SCAN's change of stress on a fine one corrects for that, except in a magnetic or correlated insulator, or where a strain nearly closes r²SCAN's gap. The moduli are Hill's means at 0 K. The DFT code relaxes the crystal and each strained cell's atoms, and gives the stresses. Our own scripts combine them and fit the constants.", "caveats": ["Another known form has the same space group, so a measurement may be of that."]}, "caution": "Some of these results are doubtful; see the notes after them.", "values": {"bulk_modulus_in_GPa": null, "shear_modulus_in_GPa": null, "Young's_modulus_in_GPa": null}, "structure": {"cell": {"a": 10.969, "b": 10.357, "c": 16.114}, "sites": [["As", "4c", -0.1723, 0.25, 0.119], ["As", "4c", 0.0191, 0.25, 0.452], ["As", "8d", 0.3055, 0.6285, 0.7815], ["S", "4c", 0.2147, 0.25, 0.4962], ["S", "8d", 0.0316, 0.0851, 0.3601]], "relaxed_in": "B3LYP", "starting_structure": "a measured one from the Crystallography Open Database"}, "notes_on_the_results": {"notes": ["There are no elastic constants in B3LYP. The strained cells are first relaxed in r²SCAN, from B3LYP's structure. There a strain of about 1% moves atoms by up to 3.15 Å, too far for the stresses to be taken as linear in it, and one cell gains 10 meV per atom by that. So in that functional, and at that lattice, the crystal is very soft along that motion, or unstable. Atoms of the site S2 move furthest, one of them roughly along [10−1], under the strain ε₂ = +1%, ε₅ = −1.5% (x along a and y in the plane of a and b)."], "on_the_method": {"caveats": ["Its layers, chains or molecules are all but unbound in this functional, so its volume probably depends on where the relaxation stopped."]}}, "run_times": {"this_calculation": ["r²SCAN relaxation in a fixed cell for the elastic constants, 7 runs (28 atoms, 18 k-points): from 1.8 min (13 steps) to 5.0 min (18 steps) on 16 vCPUs, summing to 26 min."]}}